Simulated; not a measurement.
{"material": "PbTiO₃/YScO₃ on K₀.₅Ag₀.₅TaO₃(001)", "family": "junctions of perovskite oxides", "design": {"substrate": "K0.5Ag0.5TaO3", "face": "001", "first": "PbTiO3", "second": "YScO3"}, "junction": "PbTiO₃/YScO₃ on K₀.₅Ag₀.₅TaO₃(001)", "structure": "perovskite", "substrate": "K₀.₅Ag₀.₅TaO₃", "face": "(001)", "method": {"program": "dft", "version": "0.2.0 for most permittivities and relaxations of superlattices", "settings": "PAW at 520 eV. Each layer is relaxed in r²SCAN as a strained bulk crystal. Its band edges are those of a dielectric-dependent hybrid, which is PBE0 with its share of exact exchange set once to the inverse of the layer's electronic permittivity in r²SCAN. r²SCAN adds the shifts from a finer k-mesh and from spin–orbit coupling. The potentials at the atoms of an r²SCAN superlattice line up the two layers, whose middles are held while the interfaces relax, and the barriers are the mean of its two interfaces'."}, "check_against_measurements": {"summary": "The barrier for holes was compared with five measured junctions (Schafranek et al., 2011; Treske et al., 2015; Baniecki et al., 2017; Kim et al., 2019; Hoffmann et al., 2026), which are too few for a verdict. Two of the five are photoemission values that their authors think 0.3 and 0.4 eV too small, and two more junctions were left out since laboratories disagree. Its mean error was 0.58 eV in a value, more than the measured values' mean size of 0.34 eV, and 0.43 eV in a change between two junctions, which beats predicting no change (0.73 eV) only through one of the five. Two barriers calculated as 1.1 eV were measured as 0.16 and 0.30 eV, and one calculated as −0.54 eV as 0.15 eV. HSE06, which hadn't been chosen beforehand, did better on the same five, with 0.37 eV in a value and 0.16 eV in a change. The barrier for electrons did worse than predicting no change, with a mean error of 1.2 eV on six junctions, whose values were derived from valence offsets and gaps, or from tunnelling fits that their authors call underestimates (Kim et al., 2017 and 2019; Cho et al., 2021). Alloys and the gaps are unchecked.", "properties": {"barrier for holes": {"bar": "missed, with too few cases, an error in a change of 0.43 eV, against a bar of 0.35 and 0.73 for predicting no change, and an error in a value of 0.58 eV, against a bar of 0.17", "least_change_taken_as_resolved": "0.75 eV"}}, "failed": {"barrier for electrons": "an error in a change of 0.83 eV, against a bar of 0.13 and 0.27 for predicting no change"}}, "warnings": "An alloy is one small ordered cell, the interfaces are undoped, and the atoms don't vibrate. Whether a layer could be grown, or would relax its strain, separate or take another structure, is untested. Each bulk layer keeps a centre of inversion, so a ferroelectric is calculated unpolarised. The superlattice's free planes can polarise. In five junctions with a titanate, barring their moves in the plane changed the r²SCAN line-up by up to 0.05 eV. Relaxed in the DFT code's r²SCAN, eleven alloys' lattice constants lay from 0.1% below to 0.8% above the interpolated ones, so an alloy's strains can be out by that much. Two B cations in equal amounts are in rock-salt order, whose gap may be far from a random alloy's. The layers share an AO plane at one interface and a BO₂ plane at the other, and the barriers are the mean of the two. Those planes leave no charge even where the cations' valences differ, so any electron gas is left out.", "definitions": "The barrier for electrons is the second layer's conduction edge less the first's, and that for holes is the first's valence edge less the second's. Of the four methods, the last is the result, and the only one that the check against measurements speaks of. The substrate only sets the lattice in the plane. Strain is positive under tension, against a lattice that in an alloy is interpolated linearly between calculated ones.", "barriers_from_the_first_layer_into_the_second_eV": {"r²SCAN": {"electrons": 2.626, "holes": 0.414}, "HSE06": {"electrons": 2.757, "holes": 0.717}, "dielectric-dependent hybrid": {"electrons": 3.082, "holes": 1.122}, "that hybrid with spin–orbit coupling": {"electrons": 3.118, "holes": 1.113}}, "calculated_alignment": "straddling (type I)", "layers": [{"material": "PbTiO₃", "is_an_ordered_model_of_an_alloy": false, "strains_along_the_cell_vectors_in_the_plane_percent": [0.61, 0.61], "principal_strains_in_the_plane_percent": [0.61, 0.61], "strain_along_the_growth_percent": -0.56, "mean_bonds_A": {"Ti–O": 1.975}, "mean_B_O_B_angles_degrees": {"in the plane": 174.3, "across the plane": 172.3}, "electronic_permittivity_r2scan": 7.6, "share_of_exact_exchange": 0.132, "orbitals_of_the_edges_r2scan": {"valence": {"O 2p": 0.737, "Pb 6s": 0.261}, "conduction": {"Ti 3d": 0.998}}, "gap_eV": {"r²SCAN": 1.823, "HSE06": 2.637, "dielectric-dependent hybrid": 2.459, "that hybrid with spin–orbit coupling": 2.428}, "structure_before_relaxing_A": {"symbols": ["O", "O", "O", "O", "O", "O", "O", "O", "O", "O", "O", "O", "Ti", "Ti", "Ti", "Ti", "Pb", "Pb", "Pb", "Pb"], "cell": [[5.598, 0.0, 0.0], [0.0, 5.598, 0.0], [0.0, 0.0, 7.840289]], "positions": [[1.25955, 1.53945, -0.195999], [4.05855, 1.25955, 0.195999], [1.53945, 4.33845, -0.195999], [4.33845, 4.05855, 0.195999], [0.279911, 0.0, 1.960072], [2.519089, 2.799, 1.960072], [1.25955, 1.53945, 4.116144], [4.05855, 1.25955, 3.724145], [1.53945, 4.33845, 4.116144], [4.33845, 4.05855, 3.724145], [-0.279911, 0.0, 5.880217], [3.078911, 2.799, 5.880217], [0.0, 0.0, 0.0], [2.799, 2.799, 0.0], [0.0, 0.0, 3.920145], [2.799, 2.799, 3.920145], [2.799, 0.0, 1.960072], [0.0, 2.799, 1.960072], [2.799, 0.0, 5.880217], [0.0, 2.799, 5.880217]]}, "structure_after_relaxing_A": {"symbols": ["O", "O", "O", "O", "O", "O", "O", "O", "O", "O", "O", "O", "Ti", "Ti", "Ti", "Ti", "Pb", "Pb", "Pb", "Pb"], "cell": [[5.598, 0.0, 0.0], [0.0, 5.598, 0.0], [0.0, 0.0, 7.82519]], "positions": [[1.398712, 1.400291, 7.727468], [4.197712, 1.398709, 0.097722], [1.400288, 4.199291, 7.727468], [4.199288, 4.197709, 0.097722], [0.132116, 4.1e-05, 1.956298], [2.666884, 2.799041, 1.956298], [1.398712, 1.400291, 4.010317], [4.197712, 1.398709, 3.814873], [1.400288, 4.199291, 4.010317], [4.199288, 4.197709, 3.814873], [5.465884, -4.1e-05, 5.868893], [2.931116, 2.798959, 5.868893], [0.0, 0.0, 0.0], [2.799, 2.799, 0.0], [0.0, 0.0, 3.912595], [2.799, 2.799, 3.912595], [2.80867, -0.000214, 1.956298], [-0.00967, 2.798786, 1.956298], [2.78933, 0.000214, 5.868893], [0.00967, 2.799214, 5.868893]]}}, {"material": "YScO₃", "is_an_ordered_model_of_an_alloy": false, "strains_along_the_cell_vectors_in_the_plane_percent": [0.43, 0.43], "principal_strains_in_the_plane_percent": [0.43, 0.43], "strain_along_the_growth_percent": -0.11, "mean_bonds_A": {"Sc–O": 2.104}, "mean_B_O_B_angles_degrees": {"in the plane": 141.7, "across the plane": 136.4}, "electronic_permittivity_r2scan": 4.35, "share_of_exact_exchange": 0.23, "orbitals_of_the_edges_r2scan": {"valence": {"O 2p": 0.987, "Y 4d": 0.008}, "conduction": {"O 2p": 0.058, "Sc 3d": 0.827, "Y 4d": 0.115}}, "gap_eV": {"r²SCAN": 4.863, "HSE06": 6.111, "dielectric-dependent hybrid": 6.662, "that hybrid with spin–orbit coupling": 6.659}, "structure_before_relaxing_A": {"symbols": ["O", "O", "O", "O", "O", "O", "O", "O", "O", "O", "O", "O", "Sc", "Sc", "Sc", "Sc", "Y", "Y", "Y", "Y"], "cell": [[5.598, 0.0, 0.0], [0.0, 5.598, 0.0], [0.0, 0.0, 7.862705]], "positions": [[1.25955, 1.53945, -0.196563], [4.05855, 1.25955, 0.196563], [1.53945, 4.33845, -0.196563], [4.33845, 4.05855, 0.196563], [0.279906, 0.0, 1.965676], [2.519094, 2.799, 1.965676], [1.25955, 1.53945, 4.127916], [4.05855, 1.25955, 3.734789], [1.53945, 4.33845, 4.127916], [4.33845, 4.05855, 3.734789], [-0.279906, 0.0, 5.897029], [3.078906, 2.799, 5.897029], [0.0, 0.0, 0.0], [2.799, 2.799, 0.0], [0.0, 0.0, 3.931352], [2.799, 2.799, 3.931352], [2.799, 0.0, 1.965676], [0.0, 2.799, 1.965676], [2.799, 0.0, 5.897029], [0.0, 2.799, 5.897029]]}, "structure_after_relaxing_A": {"symbols": ["O", "O", "O", "O", "O", "O", "O", "O", "O", "O", "O", "O", "Sc", "Sc", "Sc", "Sc", "Y", "Y", "Y", "Y"], "cell": [[5.598, 0.0, 0.0], [0.0, 5.598, 0.0], [0.0, 0.0, 7.874162]], "positions": [[1.087591, 1.716184, 7.34881], [3.886591, 1.082816, 0.525352], [1.711409, 4.515184, 7.34881], [4.510409, 3.881816, 0.525352], [0.720705, 0.316037, 1.96854], [2.078295, 3.115037, 1.96854], [1.087591, 1.716184, 4.462432], [3.886591, 1.082816, 3.411729], [1.711409, 4.515184, 4.462432], [4.510409, 3.881816, 3.411729], [4.877295, -0.316037, 5.905621], [3.519705, 2.482963, 5.905621], [-0.0, 0.0, -0.0], [2.799, 2.799, -0.0], [0.0, -0.0, 3.937081], [2.799, 2.799, 3.937081], [2.88342, -0.311322, 1.96854], [-0.08442, 2.487678, 1.96854], [2.71458, 0.311322, 5.905621], [0.08442, 3.110322, 5.905621]]}}], "superlattice": {"thicknesses_A": {"PbTiO₃": 21.5, "YScO₃": 25.6}, "atoms_held": [1, 3, 6, 8, 11, 14, 17, 20, 23, 26, 29, 31, 34, 36, 39, 42, 45, 48, 51, 53, 56, 59, 63, 66, 70, 73, 76, 79, 82, 85, 89, 92, 95, 98, 102, 105, 108, 111, 115, 118], "structure_before_relaxing_A": {"symbols": ["O", "O", "O", "O", "O", "O", "O", "O", "O", "O", "O", "O", "O", "O", "O", "O", "O", "O", "O", "O", "O", "O", "O", "O", "O", "O", "O", "O", "O", "O", "O", "O", "O", "Ti", "Ti", "Ti", "Ti", "Ti", "Ti", "Ti", "Ti", "Ti", "Ti", "Ti", "Pb", "Pb", "Pb", "Pb", "Pb", "Pb", "Pb", "Pb", "Pb", "Pb", "Pb", "O", "O", "O", "O", "O", "O", "O", "O", "O", "O", "O", "O", "O", "O", "O", "O", "O", "O", "O", "O", "O", "O", "O", "O", "O", "O", "O", "O", "O", "O", "O", "O", "O", "O", "O", "O", "O", "O", "O", "Sc", "Sc", "Sc", "Sc", "Sc", "Sc", "Sc", "Sc", "Sc", "Sc", "Sc", "Sc", "Sc", "Y", "Y", "Y", "Y", "Y", "Y", "Y", "Y", "Y", "Y", "Y", "Y", "Y"], "cell": [[5.598, 0.0, 0.0], [0.0, 5.598, 0.0], [0.0, 0.0, 47.110299]], "positions": [[1.398712, 1.400291, 47.012577], [1.398712, 1.400291, 7.727468], [1.398712, 1.400291, 15.552658], [4.197712, 1.398709, 7.922912], [4.197712, 1.398709, 15.748102], [1.400288, 4.199291, 47.012577], [1.400288, 4.199291, 7.727468], [1.400288, 4.199291, 15.552658], [4.199288, 4.197709, 7.922912], [4.199288, 4.197709, 15.748102], [0.132116, 4.1e-05, 1.956298], [0.132116, 4.1e-05, 9.781488], [0.132116, 4.1e-05, 17.606678], [2.666884, 2.799041, 1.956298], [2.666884, 2.799041, 9.781488], [2.666884, 2.799041, 17.606678], [1.398712, 1.400291, 4.010317], [1.398712, 1.400291, 11.835507], [1.398712, 1.400291, 19.660697], [4.197712, 1.398709, 3.814873], [4.197712, 1.398709, 11.640063], [4.197712, 1.398709, 19.465253], [1.400288, 4.199291, 4.010317], [1.400288, 4.199291, 11.835507], [1.400288, 4.199291, 19.660697], [4.199288, 4.197709, 3.814873], [4.199288, 4.197709, 11.640063], [4.199288, 4.197709, 19.465253], [5.465884, 5.597959, 5.868893], [5.465884, 5.597959, 13.694083], [2.931116, 2.798959, 5.868893], [2.931116, 2.798959, 13.694083], [2.931116, 2.798959, 21.519273], [-0.0, -0.0, -0.0], [-0.0, -0.0, 7.82519], [-0.0, -0.0, 15.65038], [2.799, 2.799, 7.82519], [2.799, 2.799, 15.65038], [-0.0, -0.0, 3.912595], [-0.0, -0.0, 11.737785], [-0.0, -0.0, 19.562975], [2.799, 2.799, 3.912595], [2.799, 2.799, 11.737785], [2.799, 2.799, 19.562975], [2.80867, 5.597786, 1.956298], [2.80867, 5.597786, 9.781488], [2.80867, 5.597786, 17.606678], [5.58833, 2.798786, 1.956298], [5.58833, 2.798786, 9.781488], [5.58833, 2.798786, 17.606678], [2.78933, 0.000214, 5.868893], [2.78933, 0.000214, 13.694083], [0.00967, 2.799214, 5.868893], [0.00967, 2.799214, 13.694083], [0.00967, 2.799214, 21.519273], [1.087591, 1.716184, 22.962461], [1.087591, 1.716184, 30.836623], [1.087591, 1.716184, 38.710785], [3.886591, 1.082816, 24.013165], [3.886591, 1.082816, 31.887327], [3.886591, 1.082816, 39.761489], [3.886591, 1.082816, 0.525352], [1.711409, 4.515184, 22.962461], [1.711409, 4.515184, 30.836623], [1.711409, 4.515184, 38.710785], [4.510409, 3.881816, 24.013165], [4.510409, 3.881816, 31.887327], [4.510409, 3.881816, 39.761489], [4.510409, 3.881816, 0.525352], [0.720705, 0.316037, 25.456353], [0.720705, 0.316037, 33.330515], [0.720705, 0.316037, 41.204677], [2.078295, 3.115037, 25.456353], [2.078295, 3.115037, 33.330515], [2.078295, 3.115037, 41.204677], [1.087591, 1.716184, 27.950245], [1.087591, 1.716184, 35.824407], [1.087591, 1.716184, 43.698569], [3.886591, 1.082816, 26.899542], [3.886591, 1.082816, 34.773704], [3.886591, 1.082816, 42.647866], [1.711409, 4.515184, 27.950245], [1.711409, 4.515184, 35.824407], [1.711409, 4.515184, 43.698569], [4.510409, 3.881816, 26.899542], [4.510409, 3.881816, 34.773704], [4.510409, 3.881816, 42.647866], [4.877295, 5.281963, 21.519272], [4.877295, 5.281963, 29.393434], [4.877295, 5.281963, 37.267596], [4.877295, 5.281963, 45.141758], [3.519705, 2.482963, 29.393434], [3.519705, 2.482963, 37.267596], [3.519705, 2.482963, 45.141758], [-0.0, -0.0, 23.487813], [-0.0, -0.0, 31.361975], [-0.0, -0.0, 39.236137], [2.799, 2.799, 23.487813], [2.799, 2.799, 31.361975], [2.799, 2.799, 39.236137], [2.799, 2.799, 0.0], [-0.0, -0.0, 27.424894], [-0.0, -0.0, 35.299056], [-0.0, -0.0, 43.173218], [2.799, 2.799, 27.424894], [2.799, 2.799, 35.299056], [2.799, 2.799, 43.173218], [2.88342, 5.286678, 25.456353], [2.88342, 5.286678, 33.330515], [2.88342, 5.286678, 41.204677], [5.51358, 2.487678, 25.456353], [5.51358, 2.487678, 33.330515], [5.51358, 2.487678, 41.204677], [2.71458, 0.311322, 21.519272], [2.71458, 0.311322, 29.393434], [2.71458, 0.311322, 37.267596], [2.71458, 0.311322, 45.141758], [0.08442, 3.110322, 29.393434], [0.08442, 3.110322, 37.267596], [0.08442, 3.110322, 45.141758]]}, "structure_after_relaxing_A": {"symbols": ["O", "O", "O", "O", "O", "O", "O", "O", "O", "O", "O", "O", "O", "O", "O", "O", "O", "O", "O", "O", "O", "O", "O", "O", "O", "O", "O", "O", "O", "O", "O", "O", "O", "Ti", "Ti", "Ti", "Ti", "Ti", "Ti", "Ti", "Ti", "Ti", "Ti", "Ti", "Pb", "Pb", "Pb", "Pb", "Pb", "Pb", "Pb", "Pb", "Pb", "Pb", "Pb", "O", "O", "O", "O", "O", "O", "O", "O", "O", "O", "O", "O", "O", "O", "O", "O", "O", "O", "O", "O", "O", "O", "O", "O", "O", "O", "O", "O", "O", "O", "O", "O", "O", "O", "O", "O", "O", "O", "O", "Sc", "Sc", "Sc", "Sc", "Sc", "Sc", "Sc", "Sc", "Sc", "Sc", "Sc", "Sc", "Sc", "Y", "Y", "Y", "Y", "Y", "Y", "Y", "Y", "Y", "Y", "Y", "Y", "Y"], "cell": [[5.598, 0.0, 0.0], [0.0, 5.598, 0.0], [0.0, 0.0, 47.110299]], "positions": [[1.11154, 1.533057, 46.589676], [1.398712, 1.400291, 7.727468], [1.421639, 1.32303, 15.53918], [4.197712, 1.398709, 7.922912], [4.206321, 1.354874, 15.762223], [1.577324, 4.435769, 46.552546], [1.400288, 4.199291, 7.727468], [1.376815, 4.118507, 15.530055], [4.199288, 4.197709, 7.922912], [4.195583, 4.144198, 15.759811], [0.198865, -0.074665, 1.897009], [0.132116, 4.1e-05, 9.781488], [0.199029, -0.102471, 17.615628], [2.629402, 2.655222, 1.996421], [2.666884, 2.799041, 9.781488], [2.599101, 2.724347, 17.626353], [1.411302, 1.305561, 4.044762], [1.398712, 1.400291, 11.835507], [1.303012, 1.423464, 19.849466], [4.186739, 1.29193, 3.818288], [4.197712, 1.398709, 11.640063], [4.062206, 1.226001, 19.365772], [1.393402, 4.120602, 4.024989], [1.400288, 4.199291, 11.835507], [1.653135, 4.371598, 19.920183], [4.227768, 4.101127, 3.801147], [4.199288, 4.197709, 11.640063], [4.354226, 4.046422, 19.372214], [5.462335, 5.511997, 5.867141], [5.465884, 5.597959, 13.694083], [2.942811, 2.715143, 5.876827], [2.931116, 2.798959, 13.694083], [3.20222, 2.58786, 21.424985], [-0.098231, 0.050947, -0.098206], [0.0, 0.0, 7.82519], [-0.010032, 0.107402, 15.663317], [2.799, 2.799, 7.82519], [2.78494, 2.904986, 15.653981], [0.00582, 0.107554, 3.904001], [0.0, 0.0, 11.737785], [-0.088606, 0.142327, 19.624697], [2.786253, 2.912216, 3.905827], [2.799, 2.799, 11.737785], [2.865309, 2.985798, 19.60028], [2.774224, 5.780254, 2.029606], [2.80867, 5.597786, 9.781488], [2.737574, 5.811338, 17.580688], [5.582681, 2.972241, 2.00892], [5.58833, 2.798786, 9.781488], [5.587788, 3.003627, 17.543702], [2.795295, 0.161976, 5.893824], [2.78933, 0.000214, 13.694083], [-0.009913, 2.959646, 5.889264], [0.00967, 2.799214, 13.694083], [0.094004, 2.943625, 21.538379], [1.27952, 1.59985, 23.039174], [1.087591, 1.716184, 30.836623], [1.088447, 1.71827, 38.70153], [4.038114, 1.153579, 23.982182], [3.886591, 1.082816, 31.887327], [3.889934, 1.095614, 39.754714], [3.921444, 1.002506, 0.093853], [1.909009, 4.606102, 23.053593], [1.711409, 4.515184, 30.836623], [1.703705, 4.516092, 38.700438], [4.554028, 3.922439, 24.059521], [4.510409, 3.881816, 31.887327], [4.497482, 3.899416, 39.767472], [4.599504, 3.882013, 0.087095], [0.767655, 0.301808, 25.481141], [0.720705, 0.316037, 33.330515], [0.73479, 0.335057, 41.186216], [2.104268, 3.127118, 25.459902], [2.078295, 3.115037, 33.330515], [2.063236, 3.12815, 41.185294], [1.102716, 1.716091, 27.946036], [1.087591, 1.716184, 35.824407], [1.084464, 1.730248, 43.700553], [3.920814, 1.099397, 26.866021], [3.886591, 1.082816, 34.773704], [3.904079, 1.105417, 42.621517], [1.707907, 4.498719, 27.985943], [1.711409, 4.515184, 35.824407], [1.733295, 4.545205, 43.663927], [4.528061, 3.884274, 26.914522], [4.510409, 3.881816, 34.773704], [4.515913, 3.898745, 42.657188], [5.039219, 5.576167, 21.468446], [4.877771, 5.286848, 29.396541], [4.877295, 5.281963, 37.267596], [4.955488, 5.358454, 45.115743], [3.527835, 2.479769, 29.393998], [3.519705, 2.482963, 37.267596], [3.454213, 2.525825, 45.079634], [0.112279, -0.040895, 23.525199], [0.0, 0.0, 31.361975], [0.000892, 0.008283, 39.226714], [2.834848, 2.817975, 23.531039], [2.799, 2.799, 31.361975], [2.792323, 2.805547, 39.228259], [2.840116, 2.877903, -0.079814], [0.020393, -0.006039, 27.43304], [0.0, 0.0, 35.299056], [0.02868, 0.016383, 43.133191], [2.814811, 2.811911, 27.428737], [2.799, 2.799, 35.299056], [2.775346, 2.808199, 43.139651], [2.943449, 5.313122, 25.38972], [2.88342, 5.286678, 33.330515], [2.89446, 5.295149, 41.199834], [5.531679, 2.469696, 25.489558], [5.51358, 2.487678, 33.330515], [5.496021, 2.498546, 41.198482], [2.740112, 0.340478, 21.482462], [2.717144, 0.31199, 29.401554], [2.71458, 0.311322, 37.267596], [2.702855, 0.326631, 45.149882], [0.09475, 3.113748, 29.390018], [0.08442, 3.110322, 37.267596], [0.045747, 3.12669, 45.151171]]}}, "run_times": ["r²SCAN relaxation of a strained layer in the DFT code, 4 runs (20 atoms): 28 to 122 s each on 16 vCPUs (AMD EPYC, Intel Xeon).", "r²SCAN bands and permittivity of a strained layer in the DFT code, 2 runs (20 atoms): 83 to 132 s each on 16 vCPUs (AMD EPYC, Intel Xeon).", "r²SCAN, HSE06, dielectric-dependent hybrid and spin–orbit levels of a strained layer in the DFT code, 2 runs (20 atoms): 76 to 135 s each on 16 vCPUs (AMD EPYC, Intel Xeon).", "r²SCAN relaxation of the superlattice (120 atoms): 960 s on 16 vCPUs (Intel Xeon)."]}